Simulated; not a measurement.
{"formula": "Co5Ir3", "space_group": "C2/c", "property": "pair of antisites", "of": {"defect": "Co and Ir on each other's sites", "charge": 0}, "method": {"name": "r²SCAN supercell, relaxed in a fixed cell", "program": "dft", "known_error": "It wasn't checked against measurement; in our tests larger cells changed it by up to 0.52 eV, and may change it by more where the two atoms aren't neighbours or leave their sites."}, "notes": ["Two nearby atoms of unlike elements, from among Co and Ir, were exchanged in a ferromagnetic supercell of 64 atoms that repeats every 9.8 Å, and all atoms were relaxed in the fixed cell.", "An element's sites are numbered in the order in which the structure lists them.", "The values leave out spin–orbit coupling.", "The remaining notes are on the crystal's structure and ground state.", "r²SCAN puts the magnetic metals Cr, Fe and Co too low in energy beside many of their compounds, so one that has been made can seem unstable, most of all where that element is among its competing phases.", "r²SCAN can give a metal moments that are too large, or that the real one lacks, and can choose the wrong order."], "structure": {"cell": {"a": 9.819, "b": 9.059, "c": 4.908, "beta": 116.07}, "sites": [["Co", "4e", 0, 0.0421, 0.25], ["Co", "8f", 0.1269, 0.29, 0.4979], ["Co", "8f", 0.2471, 0.0426, 0.7382], ["Ir", "4e", 0, 0.5409, 0.25], ["Ir", "8f", 0.1256, 0.2034, 0.0057]], "relaxed_in": "r²SCAN", "starting_structure": "a calculated one from the Alexandria database"}, "values": {"energy_to_exchange_two_nearby_atoms_eV": -0.08}, "ground_state": {"method": "r²SCAN", "program": "dft", "energy_above_hull_meV_per_atom": 34, "magnetic_order": "ferromagnetic"}, "notes_on_the_results": {"notes": ["The cheapest pair is Co2–Ir2 (2.59 Å), whose exchange takes −0.08 eV. Since that is below zero, the crystal is lower with some atoms exchanged than in this order.", "The mean distance to the atoms that were nearest to each site goes from 2.59 to 2.61 Å with Ir on Co2's site (7 Co and 5 Ir) and from 2.59 to 2.56 Å with Co on Ir2's site (8 Co and 4 Ir, which end at 2.47 to 2.66 Å).", "The exchanged atoms' moments: Ir +0.3 μB, against +0.6 on its own site; Co +2.0 μB, against +2.0 on its own site. Each is counted in a sphere whose size follows the atom's shortest bond, so part of a change can come from that. It changes the crystal's net moment by −0.24 μB.", "A learned potential (PET-OMat) gave DFT its first guesses, and found no other low minimum by pushing the atoms around this pair, leaving aside any in which it goes back. Also relaxed: Co1–Ir2 (2.59 Å), at the same energy; Co1–Ir1 (4.52 Å), 0.01 eV higher; Co2–Ir2 (2.62 Å), 0.03 eV higher; Co1–Ir1 (4.91 Å), 0.03 eV higher; Co1–Ir2 (2.53 Å), 0.03 eV higher; Co2–Ir2 (2.58 Å), 0.03 eV higher; Co1–Ir1 (4.48 Å), 0.04 eV higher; Co1–Ir1 (4.50 Å), 0.05 eV higher; Co2–Ir2 (2.53 Å), 0.05 eV higher; Co3–Ir2 (2.66 Å), 0.06 eV higher; Co3–Ir2 (2.58 Å), 0.06 eV higher; Co2–Ir1 (2.60 Å), 0.07 eV higher; and 5 more."]}, "run_times": {"this_property": ["The learned potential PET-OMat, relaxations of a supercell with an antisite pair (64 atoms, 18 defect positions): 44 s on 16 vCPUs (AMD EPYC).", "r²SCAN relaxation in a fixed cell, 19 runs (64 atoms, 3×3×3 k-mesh, spin-polarised, 4 steps): 2.4 to 4.4 min each on 16 vCPUs (AMD EPYC), summing to 68 min.", "r²SCAN single point, 72 runs (spin-polarised): from 16 s (16 atoms, 108 k-points) to 18 min (64 atoms, 192 k-points) on 16 vCPUs, summing to 8.0 h.", "Together these used 146 vCPU-hours.", "Its runs, timed or not, include those on the perfect crystal."]}}